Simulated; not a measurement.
{"formula": "Ni5SnS2", "space_group": "I4/mmm", "property": "electric field gradients and quadrupole couplings", "method": {"name": "r²SCAN+rVV10", "program": "our DFT code", "known_error": "In our tests on 74 crystals, none a known magnet or with a U, 83 quadrupole couplings lay typically 10% from the measured ones, but small ones can be far off, and in four salts with nearly degenerate d orbitals Fe's Mössbauer splittings were mostly 1.6 to 3 times too large."}, "notes": ["The gradients are for atoms at rest. Vzz is the tensor's principal value of largest size. A coupling is the size of eQVzz/h, for the isotope's tabulated quadrupole moment Q (Stone, IAEA, INDC(NDS)-0833, 2021). A site's number counts its element's sites in the structure's order.", "Spin–orbit coupling is left out, which can move the gradients at and beside Sn. In our tests it moved some heavy elements' by next to nothing, and Bi's in Bi₂Se₃ by over half.", "The gradients are those of the magnetic state, whose order, uneven filling of the orbitals or slight distortion can give a site a gradient or an asymmetry that the structure's symmetry forbids. Where it makes a site's atoms differ, the largest is given. An NQR line leaves out the hyperfine field of that order, which would split it."], "caution": "Some of these results are doubtful; see the notes after them.", "structure": {"cell": {"a": 3.635, "c": 17.271}, "sites": [["Ni", "2a", 0, 0, 0], ["Ni", "8g", 0, 0.5, 0.1092], ["Sn", "2b", 0, 0, 0.5], ["S", "4e", 0, 0, 0.1796]], "relaxed_in": "r²SCAN+rVV10", "starting_structure": "a guess, made by putting other elements into a known structure and scaling its cell"}, "values": {"sites": {"Ni1": {"Vzz_1e21_V_per_m2": -1.29, "asymmetry": 0.0, "isotope": "61Ni", "quadrupole_coupling_size_MHz": 5.06, "highest_NQR_line_MHz": 2.53}, "Ni2": {"Vzz_1e21_V_per_m2": 0.65, "asymmetry": 0.7, "isotope": "61Ni", "quadrupole_coupling_size_MHz": 2.53, "highest_NQR_line_MHz": 1.36}, "Sn": {"Vzz_1e21_V_per_m2": 0.87, "asymmetry": 0.0}, "S": {"Vzz_1e21_V_per_m2": -1.78, "asymmetry": 0.0, "Vzz_axis": "along c", "isotope": "33S", "quadrupole_coupling_size_MHz": 3.0, "highest_NQR_line_MHz": 1.5}}}, "ground_state": {"method": "r²SCAN+rVV10", "program": "our DFT code", "energy_above_hull_meV_per_atom": 24, "magnetic_order": "antiferromagnetic", "kind_of_order_is_decided_in_this_method": false}, "notes_on_the_results": {"notes": ["By Löwdin's projections, S's p orbital along the axis of Vzz holds 1.55 electrons, and the two across it 1.50 each on average. These counts move charge from anions to cations, so they compare only between sites with like neighbours, and to about 0.03 electron. In our tests an imbalance of under 0.2 electron followed the gradient poorly.", "The gradient at Ni1 and Ni2 is less sure than the known error says. In our repeats of gradients over 0.3 × 10²¹ V/m² that passed our other checks, our DFT code's and VASP's sizes differed by over a quarter at 17 of 48 sites of Ni and 12 of 44 of Ir, against 4% of all others.", "At Ni1, Ni2 and Sn, a coarser mesh of k-points may change the gradient by up to a quarter, or by 0.04 × 10²¹ V/m² where it is small.", "The remaining notes are on the crystal's structure and ground state.", "The magnetic order is undecided, since the lowest states are too close to rank with confidence. DFT often gives a metal weak moments that the real one lacks, so this one's may not be real."]}, "run_times": {"this_property": ["Our DFT code, r²SCAN+rVV10 single point with electric field gradients, 2 runs (8 atoms, spin-polarised): 68 s (1,944 k-points) and 2.3 min (3,456 k-points) on 16 vCPUs (AMD EPYC).", "Our DFT code, r²SCAN+rVV10 single point (8 atoms, 800 k-points, spin-polarised): 50 s on 16 vCPUs (AMD EPYC).", "Together these used 68 vCPU-minutes."]}}